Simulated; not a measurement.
{"formula": "Hf6Co5Ru", "space_group": "Immm", "property": "orbital make-up of the electronic states", "method": {"name": "r²SCAN, with Löwdin's projections of the states", "program": "our DFT code", "known_error": "In our tests on 61 crystals, our DFT code and VASP agreed within 0.05 eV on a centre and 1 point on a share nine times in ten, but another choice of orbitals often changes a share by 10 to 60% of itself, and typically moves a centre by 0.1 eV, or by 0.3 for an early metal's d and 0.7 for a metal's p."}, "notes": ["Our DFT code projects the states on free atoms' orbitals, made orthogonal by Löwdin's method, and our own script averages over energy, so counts and shares are approximate.", "A shell's centre is the mean energy of the middle 80% of its filled states, over all its element's atoms, and its marks are the means around their 10% and 90% points. Its count includes its share of the bonds, so a formally empty shell has one too.", "Energies are from the Fermi level, and states are counted down to −12 eV, or −17 for Hf 5d. A shell may have gaps between its marks, so its centre is a mean and needn't be a level. Weight in a distant band can pull a mark far out, and the centre too.", "Densities of states are of both spins, and are converged to about 5%, except beside narrow peaks and in dips. Those at the Fermi level are averaged over about 0.1 eV, so beside a steep edge they take in its tail.", "The rest of the states lies in shells that aren't named, such as most elements' outer s, or in no orbital, as between the atoms. Most metals' empty p shells aren't projected on, so their neighbours' counts and shares take in part of that weight.", "These states are calculated without spin–orbit coupling, which would split Hf 5d.", "The remaining notes are on the crystal's structure and ground state.", "r²SCAN puts the magnetic metals Cr, Fe and Co too low in energy beside many of their compounds, so one that has been made can seem unstable, most of all where that element is among its competing phases.", "r²SCAN can give a metal moments that are too large, or that the real one lacks, and can choose the wrong order."], "structure": {"cell": {"a": 4.501, "b": 6.355, "c": 13.52}, "sites": [["Hf", "4g", 0, 0.2475, 0], ["Hf", "8l", 0, 0.2511, 0.3323], ["Co", "2b", 0, 0.5, 0.5], ["Co", "4i", 0, 0, 0.1661], ["Co", "4j", 0.5, 0, 0.3338], ["Ru", "2c", 0.5, 0.5, 0]], "relaxed_in": "r²SCAN", "starting_structure": "a calculated one from the Alexandria database"}, "values": {"filled_shells": {"Hf 5d": {"electrons_per_atom": 3.1, "centre_eV": -2.64, "lower_mark_eV": -4.6, "upper_mark_eV": -0.8}, "Co 3d": {"electrons_per_atom": 7.8, "centre_eV": -2.45, "lower_mark_eV": -3.9, "upper_mark_eV": -1.3}, "Ru 4d": {"electrons_per_atom": 7.4, "centre_eV": -2.85, "lower_mark_eV": -4.3, "upper_mark_eV": -1.5}}, "states_at_the_fermi_level_per_eV_per_atom": 0.43, "mean_states_per_eV_per_atom_in_ranges_from_the_fermi_level": {"−1.5 to 0 eV": 0.71, "−0.3 to 0 eV": 0.41, "0 to 0.3 eV": 0.44, "0 to 1.5 eV": 0.76}, "shares_at_the_fermi_level_percent": {"Hf 5d": 58, "Co 3d": 17, "Ru 4d": 3, "the rest": 21}, "states_at_the_fermi_level_per_eV_per_atom_of_its_element": {"Hf 5d": 0.49, "Co 3d": 0.17, "Ru 4d": 0.17}}, "ground_state": {"method": "r²SCAN", "program": "our DFT code", "energy_above_hull_meV_per_atom": 15, "magnetic_order": "ferromagnetic"}, "notes_on_the_results": {"notes": ["Within 1.5 eV of the Fermi level the density of states, per eV and atom and averaged over about 0.1 eV, is highest (2.05) at the lower end of that range. Within 1.5 eV of the Fermi level it is lowest (0.39) at +0.95 eV."]}, "run_times": {"this_property": ["Our DFT code, r²SCAN single point with density of states (12 atoms, 8×8×8 k-mesh, 15×15×15 k-mesh for the density of states, spin-polarised): 5.8 min on 16 vCPUs (Intel Xeon)."]}}